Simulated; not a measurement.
{"formula": "Y2Ti2O7", "space_group": "C2/m", "property": "infrared spectrum", "method": {"name": "r²SCAN, from the harmonic vibrations at Γ and the Born charges", "program": "dft", "known_error": "In our tests of r²SCAN on 200 measured infrared and Raman lines of 41 crystals, half of the frequencies were within 1.6% and nine in ten within 7%, soft ones worst, but no intensity was compared with a measurement."}, "notes": ["By symmetry, the optical modes are 8Ag + 7Bg, seen in Raman spectra alone; and 6Au + 9Bu, seen in infrared spectra alone.", "Only a few kinds of bond are examined in naming a mode's motion, so it may also stretch others.", "The lines are at their harmonic, transverse frequencies. Stability away from Γ wasn't calculated. Intensities are areas, averaged over directions and for a mole of the formula as it's written. A relative one has the largest as 100, and is null where symmetry forbids the line. Brackets give the direction of the field that is absorbed. Only the main shares of the kinetic energy are given.", "The remaining notes are on the crystal's structure and ground state.", "In a wide-gap oxide of Ti, V, Nb, Ta, Mo or W, the gap in r²SCAN is typically 0 to 15% below the measured edge of absorption, by our tests."], "caution": "Some of these results are doubtful; see the notes after them.", "values": {"infrared_active_lines": 15, "strongest_line_cm-1": 623, "its_intensity_km_per_mol": 3373, "total_intensity_km_per_mol": 13892, "highest_polar_longitudinal_frequency_cm-1": 933, "lines": [{"frequency_cm-1": 108, "symmetry": "Bu (⊥ b)", "relative_intensity": 10, "raman_active": false, "kinetic_energy": "O 63%, Ti 32%", "motion": "bends Ti₂O₇ groups"}, {"frequency_cm-1": 119, "symmetry": "Bg", "relative_intensity": null, "raman_active": true, "kinetic_energy": "O 74%, Ti 22%", "motion": "turns Ti₂O₇ groups"}, {"frequency_cm-1": 135, "symmetry": "Bg", "relative_intensity": null, "raman_active": true, "kinetic_energy": "Y 91%"}, {"frequency_cm-1": 161, "symmetry": "Au (∥ b)", "relative_intensity": 4, "raman_active": false, "kinetic_energy": "O 77%, Y 19%", "motion": "bends Ti₂O₇ groups"}, {"frequency_cm-1": 171, "symmetry": "Bu (⊥ b)", "relative_intensity": 2, "raman_active": false, "kinetic_energy": "O 44%, Ti 28%, Y 27%"}, {"frequency_cm-1": 173, "symmetry": "Ag", "relative_intensity": null, "raman_active": true, "kinetic_energy": "Y 66%, O 20%"}, {"frequency_cm-1": 191, "symmetry": "Au (∥ b)", "relative_intensity": 0, "raman_active": false, "kinetic_energy": "O 98%", "motion": "bends Ti₂O₇ groups"}, {"frequency_cm-1": 212, "symmetry": "Bg", "relative_intensity": null, "raman_active": true, "kinetic_energy": "Y 78%"}, {"frequency_cm-1": 248, "symmetry": "Bu (⊥ b)", "relative_intensity": 26, "raman_active": false, "kinetic_energy": "O 62%, Y 36%"}, {"frequency_cm-1": 262, "symmetry": "Ag", "relative_intensity": null, "raman_active": true, "kinetic_energy": "O 65%, Y 22%"}, {"frequency_cm-1": 269, "symmetry": "Bu (⊥ b)", "relative_intensity": 12, "raman_active": false, "kinetic_energy": "O 83%", "motion": "bends Ti₂O₇ groups"}, {"frequency_cm-1": 280, "symmetry": "Ag", "relative_intensity": null, "raman_active": true, "kinetic_energy": "O 76%, Ti 19%", "motion": "bends Ti₂O₇ groups"}, {"frequency_cm-1": 296, "symmetry": "Au (∥ b)", "relative_intensity": 16, "raman_active": false, "kinetic_energy": "O 45%, Y 33%, Ti 22%", "motion": "stretches Y–O"}, {"frequency_cm-1": 322, "symmetry": "Bu (⊥ b)", "relative_intensity": 20, "raman_active": false, "kinetic_energy": "O 55%, Y 23%, Ti 22%", "motion": "bends Ti₂O₇ groups"}, {"frequency_cm-1": 338, "symmetry": "Bg", "relative_intensity": null, "raman_active": true, "kinetic_energy": "O 64%, Ti 23%", "motion": "stretches Y–O"}, {"frequency_cm-1": 342, "symmetry": "Ag", "relative_intensity": null, "raman_active": true, "kinetic_energy": "Ti 56%, O 43%", "motion": "bends Ti₂O₇ groups"}, {"frequency_cm-1": 371, "symmetry": "Bg", "relative_intensity": null, "raman_active": true, "kinetic_energy": "O 75%, Ti 16%", "motion": "bends Ti₂O₇ groups"}, {"frequency_cm-1": 377, "symmetry": "Au (∥ b)", "relative_intensity": 4, "raman_active": false, "kinetic_energy": "O 89%", "motion": "bends Ti₂O₇ groups"}, {"frequency_cm-1": 392, "symmetry": "Ag", "relative_intensity": null, "raman_active": true, "kinetic_energy": "O 63%, Ti 31%", "motion": "stretches Y–O"}, {"frequency_cm-1": 411, "symmetry": "Bg", "relative_intensity": null, "raman_active": true, "kinetic_energy": "O 96%", "motion": "stretches Y–O"}, {"frequency_cm-1": 416, "symmetry": "Bu (⊥ b)", "relative_intensity": 51, "raman_active": false, "kinetic_energy": "O 87%", "motion": "bends Ti₂O₇ groups"}, {"frequency_cm-1": 492, "symmetry": "Ag", "relative_intensity": null, "raman_active": true, "kinetic_energy": "O 64%, Ti 36%", "motion": "bends Ti₂O₇ groups"}, {"frequency_cm-1": 535, "symmetry": "Au (∥ b)", "relative_intensity": 9, "raman_active": false, "kinetic_energy": "O 91%", "motion": "bends Ti₂O₇ groups"}, {"frequency_cm-1": 596, "symmetry": "Bu (⊥ b)", "relative_intensity": 44, "raman_active": false, "kinetic_energy": "O 89%", "motion": "stretches Ti–O"}, {"frequency_cm-1": 623, "symmetry": "Bu (⊥ b)", "relative_intensity": 100, "raman_active": false, "kinetic_energy": "O 61%, Ti 39%", "motion": "stretches Ti–O antisymmetrically"}, {"frequency_cm-1": 648, "symmetry": "Au (∥ b)", "relative_intensity": 88, "raman_active": false, "kinetic_energy": "O 71%, Ti 29%", "motion": "stretches Ti–O antisymmetrically"}, {"frequency_cm-1": 674, "symmetry": "Ag", "relative_intensity": null, "raman_active": true, "kinetic_energy": "O 74%, Ti 26%", "motion": "stretches Ti–O antisymmetrically"}, {"frequency_cm-1": 707, "symmetry": "Bg", "relative_intensity": null, "raman_active": true, "kinetic_energy": "O 70%, Ti 29%", "motion": "stretches Ti–O antisymmetrically"}, {"frequency_cm-1": 792, "symmetry": "Ag", "relative_intensity": null, "raman_active": true, "kinetic_energy": "O 95%", "motion": "stretches Ti–O symmetrically"}, {"frequency_cm-1": 851, "symmetry": "Bu (⊥ b)", "relative_intensity": 26, "raman_active": false, "kinetic_energy": "O 97%", "motion": "stretches Ti–O antisymmetrically"}]}, "structure": {"cell": {"a": 6.768, "b": 9.361, "c": 5.218, "beta": 101.17}, "sites": [["Y", "4g", 0, 0.3098, 0], ["Ti", "4i", 0.2449, 0, 0.4027], ["O", "2c", 0, 0, 0.5], ["O", "4i", 0.4219, 0, 0.7226], ["O", "8j", 0.2337, 0.1626, 0.2082]], "relaxed_in": "r²SCAN", "starting_structure": "a calculated one from the Alexandria database"}, "ground_state": {"method": "r²SCAN", "program": "dft", "energy_above_hull_meV_per_atom": 43, "magnetic_order": "none"}, "notes_on_the_results": {"notes": ["The second strongest line, at 648 cm⁻¹, is 88% as strong as the strongest, so a small error could make them change places.", "The Born charges, as means over directions and each element's atoms, are 4.01 for Y, 4.52 for Ti and −2.44 for O. A line's dipole needn't follow from the mean Born charges, since their principal values run from −6.10 to −0.85 for O.", "The remaining notes are on the crystal's structure and ground state.", "The crystal lies 43 meV per atom above another structure of this formula, one built by analogy with a form of Nd₂Ti₂O₇, in space group P2_1.", "Another structure of this formula, a measured one (COD 4030878) in space group Fd-3m, lies 34 meV per atom below the crystal."]}, "run_times": {"this_property": ["r²SCAN DFPT Γ-point phonons, permittivity and Born charges with their ground state (11 atoms, 64 k-points, further k-points of its own for the field's response): 15 s on 16 vCPUs (AMD EPYC)."]}}